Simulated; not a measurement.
{"formula": "Fe6ZnGe", "space_group": "P-6m2", "property": "plasma frequency and Fermi velocity", "method": {"name": "r²SCAN", "program": "The DFT code and BoltzTraP2 26.3.1", "known_error": "In our tests on 28 metals, its plasma frequencies missed the measured ones by 13% in the median and were mostly too high, most of all in the magnets Fe and FeSn, at 1.7 and 2.6 times the measured."}, "notes": ["BoltzTraP2 interpolated the bands from 444 irreducible k-points. The sums over the Fermi surface are at 300 K, without spin–orbit coupling. The plasma frequency is Drude's, unscreened. All electrons are taken to have one mean free path λ, which isn't calculated. Correlations that make electrons heavier are left out.", "These are the figures of the magnetic order that is given, and can change much with that order.", "The remaining notes are on the crystal's structure and ground state.", "r²SCAN puts the magnetic metals Cr, Fe and Co too low in energy beside many of their compounds, so one that has been made can seem unstable, most of all where that element is among its competing phases.", "r²SCAN can give a metal moments that are too large, or that the real one lacks, and can choose the wrong order."], "values": {"plasma_frequency_eV": 4.32, "rms_fermi_velocity_1e5_m_per_s": 4.2, "resistivity_times_mean_free_path_1e-16_ohm_m2": 13.4, "lowest_plasma_frequency_eV": 3.8, "highest_plasma_frequency_eV": 5.22, "resistivity_times_mean_free_path_along_best_axis_1e-16_ohm_m2": 10.1, "resistivity_times_mean_free_path_along_worst_axis_1e-16_ohm_m2": 16.0, "spin_polarisation_of_current_percent": 71}, "structure": {"cell": {"a": 5.168, "c": 4.216}, "sites": [["Fe", "3j", 0.5067, 0.4933, 0], ["Fe", "3k", 0.8268, 0.1732, 0.5], ["Zn", "1a", 0, 0, 0], ["Ge", "1d", "1/3", "2/3", 0.5]], "relaxed_in": "r²SCAN", "starting_structure": "a calculated one from the Alexandria database"}, "ground_state": {"method": "r²SCAN", "program": "dft", "energy_above_hull_meV_per_atom": 45, "magnetic_order": "ferromagnetic"}, "notes_on_the_results": {"notes": ["The plasma frequency is 3.80 eV in the ab plane and 5.22 along c, with a root mean square of 4.32.", "The resistivity times λ is 16.0 × 10⁻¹⁶ Ω m² in the ab plane and 10.1 along c, with a harmonic mean of 13.4.", "The mean plasma frequency is 4.00 eV for the majority spin and 1.63 eV for the minority spin, which add in squares. In these sums the two spins have 0.23 and 0.27 states per eV and atom, with root-mean-square velocities of 5.74 and 2.16 × 10⁵ m/s. With one relaxation time, the current's spin polarisation is 71%, in favour of the majority spin."]}, "run_times": {"this_property": ["r²SCAN single point with band energies, 5 runs (8 atoms, 1,200 k-points, spin-polarised): from 14 s (bands at 72 k-points) to 37 s (bands at 444 k-points) on 16 vCPUs (AMD EPYC), summing to 2.4 min.", "BoltzTraP2, band interpolation and Boltzmann transport, 3 runs (8 atoms, 12 bands): from 18 s (72 irreducible k-points) to 24 s (444 irreducible k-points) on 4 vCPUs (AMD EPYC), summing to 64 s.", "Together these used 42 vCPU-minutes."]}}